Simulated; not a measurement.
{"formula": "GaAs", "space_group": "F-43m", "property": "an insulator's onset of absorption, refractive index and limiting solar efficiency", "method": {"name": "an absorption spectrum, starting from the crystal as relaxed in r²SCAN", "program": "dft", "settings": {"gap": "G0W0", "wavelength": 589, "thickness": 500}, "run_in": "r²SCAN", "by_quantity": ["optical gap: r²SCAN with independent particles and G₀W₀'s gap, where absorption reaches 1 per μm", "band gap: G₀W₀ from r²SCAN", "birefringence: r²SCAN with independent particles and G₀W₀'s gap, at long wavelengths; in size", "electronic permittivity: r²SCAN with independent particles and G₀W₀'s gap", "refractive index: r²SCAN with independent particles and G₀W₀'s gap, at long wavelengths"], "in_general": "Direct transitions are summed as independent particles, usually on r²SCAN's bands, and all are moved by one shift, to the chosen method's least direct gap. Excitons, local fields, phonons and spin–orbit coupling are left out. Abbe numbers are typically a quarter too high, and absorption near the edge is often only half the measured. The DFT code gives the shifted dielectric function and the gap's transitions, from few k-points, since it interpolates by k·p theory. Our own scripts work out the absorption, indices, Kane energy and a film's limiting efficiency under NREL's ASTM G173 spectrum.", "caveats": ["A shift to G₀W₀'s gap, with no excitons to draw the absorption back down, tends to make the index and its dispersion too low, most where the gap is wide."]}, "notes": ["A shift to G₀W₀'s gap, with no excitons to draw the absorption back down, tends to make the index and its dispersion too low, most where the gap is wide. Our tests of the index and the Abbe number were with HSE06's gap."], "structure": {"cell": {"a": 5.666}, "sites": [["Ga", "4a", 0, 0, 0], ["As", "4c", 0.25, 0.25, 0.25]], "relaxed_in": "r²SCAN", "starting_structure": "a measured one from the Crystallography Open Database"}, "values": {"photon_energy_at_which_absorption_reaches_1_per_μm_in_eV": 1.49, "height_of_the_onset_of_absorption_above_the_band_gap_in_eV": 0.04, "Kane_energy_of_the_transition_across_the_least_direct_gap_in_eV": 18.4, "spread_of_the_onset_of_absorption_between_polarisations_in_eV": 0, "absorption_coefficient_at_589_nm_in_per_μm": 4.2, "limiting_solar_efficiency_of_a_film_500_nm_thick_in_%": 29.9, "refractive_index_at_589_nm": 3.69, "refractive_index_at_589_nm_if_that_lies_below_the_direct_gap": null, "long-wave_refractive_index_by_independent_particles": 3.23, "electronic_permittivity_by_independent_particles": 10.44, "birefringence_at_589_nm": 0, "birefringence_at_589_nm_if_that_lies_below_the_direct_gap": null, "long-wave_birefringence_by_independent_particles": 0, "Abbe_number": null, "band_gap_by_G₀W₀_to_which_the_spectrum_is_moved_in_eV": 1.45}, "notes_on_the_results": {"notes": ["Optical spectrum by independent particles, in the DFT code with r²SCAN, without excitons, local fields, phonons or spin–orbit coupling. Every transition is moved up by 0.49 eV, which makes the least direct gap the same as in G₀W₀ from r²SCAN, 1.45 eV. That is also its band gap.", "The transition across r²SCAN's least direct gap, at Γ, is allowed: its Kane energy 2|p|²/m is 18.40 eV, as a mean over polarisations. That is summed over the 3 transitions within about 0.03 eV of the lowest.", "Averaged over polarisations, absorption reaches 1 per μm (10⁴ cm⁻¹) at 1.49 eV, which is 0.04 eV above the band gap of 1.45 eV, and 10 per μm at 2.70 eV. At 589 nm (2.10 eV) it is 4.2 per μm.", "Up to 8 eV, the mean ε₂ has peaks of 14 at 3.2 eV, 32 at 5.1 eV and 11 at 6.6 eV.", "With the ions held, the mean permittivity is 10.44 in the static limit, for a long-wave index of 3.23. At 589 nm the refractive index is 3.69. That photon's energy lies above the direct gap, so the index there is the real part of a complex one, and can change fast with the wavelength. The index rises by 0.3433 from 656 to 486 nm, for an Abbe number of 7.8, which doesn't count, since the crystal absorbs at or near those wavelengths.", "Sunlight (AM1.5G) offers 30.7 mA/cm² above the band gap of 1.45 eV, of which a film 500 nm thick on a mirror, with no reflection at its front, absorbs 28.1. With only the radiative loss of a perfect absorber with that gap, the film's efficiency would be 29.9%."]}, "run_times": {"this_calculation": ["G₀W₀@r²SCAN quasiparticle energies with their ground state, 6 runs (2 atoms): from 8 s (2×2×2 k-mesh, 117 bands, 100 eV screening cutoff) to 7.4 min (8×8×8 k-mesh, 117 bands, 100 eV screening cutoff) on 4 vCPUs (Intel Xeon), summing to 15 min.", "G₀W₀@r²SCAN quasiparticle energies with their ground state (2 atoms, 10×10×10 k-mesh, 117 bands, 100 eV screening cutoff): 5.0 min on 16 vCPUs (Intel Xeon).", "r²SCAN single point with band energies (2 atoms, 8×8×8 k-mesh, bands at 69 k-points): 8 s on 4 vCPUs (Intel Xeon).", "r²SCAN single point with independent-particle optics, 2 runs (2 atoms, 9×9×9 k-mesh): 3 s (1 k-point for the optics, 4 empty bands) and 6 s (10 empty bands) on 4 vCPUs (Intel Xeon).", "Together these used 2.4 vCPU-hours."]}}